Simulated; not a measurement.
{"formula": "Rh2HfIn", "space_group": "Fm-3m", "property": "magnetocrystalline anisotropy and orbital moments", "method": {"name": "r²SCAN with spin–orbit coupling, by second variation with a local stand-in for r²SCAN's exchange–correlation kernel in the spins' response", "program": "dft", "known_error": "We haven't tested its orbital moments against measurements."}, "notes": ["Orbital moments are means over a site's atoms, within atomic spheres, in second variation, and positive where parallel to the atom's spin.", "The finest k-mesh has 512 points, with 49 empty bands and a smearing of 0.1 eV."], "caution": "The crystal's structure or ground state is in some doubt; see the notes after the results.", "values": {"anisotropy_constant_MJ_per_m3": null, "spin_magnetisation_T": 0.09, "orbital_moments_μB": {"spins along a": {"Rh": 0.01}}}, "structure": {"cell": {"a": 6.439}, "sites": [["Rh", "8c", 0.25, 0.25, 0.25], ["Hf", "4a", 0, 0, 0], ["In", "4b", 0.5, 0.5, 0.5]], "relaxed_in": "r²SCAN", "starting_structure": "a calculated one from the Materials Project"}, "ground_state": {"method": "r²SCAN", "program": "dft", "energy_above_hull_meV_per_atom": 23, "magnetic_order": "ferromagnetic", "kind_of_order_is_decided_in_this_method": false}, "notes_on_the_results": {"notes": ["Spin–orbit coupling is added to the collinear state by second variation. In r²SCAN the spin moments within atomic spheres are Rh 0.24 μB.", "The crystal and its order are cubic, so to second order in the coupling no direction is favoured. The fourth-order constant that is left isn't calculated. In a metal it is usually some hundredths of a MJ/m³, but can be much more where an atom has a large orbital moment.", "The remaining notes are on the crystal's structure and ground state.", "The crystal lies 23 meV per atom above another structure of this formula, one from OQMD in space group I4/mmm.", "The magnetic order is undecided, since the lowest states are too close to rank with confidence. DFT often gives a metal weak moments that the real one lacks, so this one's may not be real."]}, "run_times": {"this_property": ["r²SCAN single point with force-theorem magnetic anisotropy (4 atoms, 8×8×8 k-mesh, spin-polarised): 34 s on 4 vCPUs (Intel Xeon)."]}}